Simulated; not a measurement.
{"formula": "InPSe3S", "space_group": "P1", "property": "refractive index and optical absorption", "method": {"name": "r²SCAN+rVV10 by independent particles, moved to HSE06's gap, without excitons, local fields, phonons or spin–orbit coupling", "program": "dft", "known_error": "In our tests on 54 crystals with direct gaps over 1.2 eV, it missed the refractive index measured below the gap by 3% on average, while Abbe numbers were about a quarter too high, and absorption near the edge was often only half the measured."}, "notes": ["Local fields, which are strong in a molecule or a molecular ion, would lower the index most along its bonds, and can halve the birefringence.", "The onsets share the error of HSE06's gap. In our tests on 150 semiconductors to which it gave 1 to 4 eV, HSE06 missed the measured gap by 0.3 eV on average, and was up to about 1 eV too narrow in ionic ones.", "Coordinates of k are in the reciprocal axes of the conventional cell.", "The remaining notes are on the crystal's structure and ground state.", "The gap in r²SCAN+rVV10 is typically 20 to 30% too narrow, by our tests."], "caution": "Some of these results are doubtful; see the notes after them.", "values": {"refractive_index_at_long_wavelengths": 2.55, "electronic_permittivity": 6.5, "refractive_index_at_589_nm": 2.75, "refractive_index_at_589_nm_by_polarisation": {"at 31° from c": 2.68, "at 47° from a": 2.78, "at 43° from a": 2.79}, "birefringence_at_long_wavelengths": 0.101, "birefringence_at_589_nm": 0.106, "abbe_number": null, "onset_of_direct_absorption_at_1_per_μm_eV": 2.97, "onset_above_band_gap_eV": 0.42, "onset_of_direct_absorption_at_10_per_μm_eV": 3.27, "direct_absorption_at_589_nm_per_μm": 0, "efficiency_of_an_ideal_solar_cell_0.5_μm_thick_by_direct_absorption_percent": 4.4}, "structure": {"cell": {"a": 5.828, "b": 5.89, "c": 6.224, "alpha": 118.25, "beta": 117.39, "gamma": 89.58}, "sites": [["In", "1a", 0, 0, 0], ["P", "1a", 0.7572, 0.2538, 0.4947], ["Se", "1a", 0.1302, 0.1786, 0.7487], ["Se", "1a", 0.4392, 0.8795, 0.2517], ["Se", "1a", 0.622, 0.5721, 0.7438], ["S", "1a", 0.8335, 0.3656, 0.2634]], "relaxed_in": "r²SCAN+rVV10", "starting_structure": "a calculated one from the Open Quantum Materials Database"}, "ground_state": {"method": "r²SCAN+rVV10", "program": "dft", "energy_above_hull_meV_per_atom": 23, "magnetic_order": "none"}, "notes_on_the_results": {"notes": ["Every transition is moved up by 0.57 eV, which makes the least direct gap 2.88 eV, as in HSE06. The band gap in HSE06 is 2.55 eV, and without phonons nothing is absorbed between the two.", "The transition across r²SCAN+rVV10's least direct gap, at the zone-boundary point k = (0.5, 0.5, −0.5), is allowed: its Kane energy 2|p|²/m is 1.20 eV, as a mean over polarisations.", "Some polarisation reaches 1 per μm at 2.91 eV, and at 3.21 eV all of them do, a spread of 0.30 eV. The first polarisation lies nearly perpendicular to the ab plane and the last at 16° from b, 81° apart.", "Up to 10 eV, the mean ε₂, smoothed, has peaks of 7.5 at 3.8 eV, 10 at 5.0 eV and 6.0 at 7.7 eV.", "The mean index rises by 0.1924 from 656 to 486 nm, for an Abbe number of 9.1, which doesn't count, since with phonons the crystal would absorb some of that light across its indirect gap.", "Sunlight (AM1.5G) offers 5.6 mA/cm² above the band gap of 2.55 eV, of which a film 500 nm thick on a mirror, with no reflection at its front, absorbs 2.1 by direct transitions. With only the radiative loss of a perfect absorber with that gap, a film's efficiency would be 4.4%. With so indirect a gap a real film also absorbs with a phonon's help, as silicon does, and could be far more efficient."]}, "run_times": {"this_property": ["HSE06 single point with band energies (6 atoms, 4×4×4 k-mesh, bands at 1 k-point): 23 s on 16 vCPUs (AMD EPYC).", "r²SCAN+rVV10 single point with independent-particle optics, 2 runs (6 atoms, 5×5×5 k-mesh): 45 s (1 k-point for the optics, 12 empty bands) and 6.2 min (30 empty bands) on 4 vCPUs (AMD EPYC).", "Together these used 34 vCPU-minutes."]}}